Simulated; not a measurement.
{"molecule": "PtMe3(NH2)", "what": "How amidotrimethylplatinum ionises, takes up an electron and breaks into ions, in the gas", "formula": "C3H11NPt", "ligands": {"Me": "methyl", "NH2": "amido"}, "about": "Each species is calculated as one molecule in vacuum, in its lowest form found. Molecules are chosen to fill series, and some have never been made.", "series": ["The ions of MMe3(NH2), in the gas", "The ions of PtMe3X, in the gas", "Ions by the loss of Me from MMe3(NH2), in the gas", "Ions by the loss of Me from PtMe3X, in the gas", "Ions by the loss of NH2 from MMe3(NH2), in the gas", "Ions by the loss of X from PtMe3X, in the gas"], "method": {"program": "PySCF 2.15.1, with density fitting. Our own code converges most of its orbitals, by direct minimisation, moves the atoms, and does some of its sums in a faster order.", "structures": "Relaxed in ωB97X-D3(BJ) and def2-TZVP (def2-SVP on C and H past 12 atoms), with core potentials beyond Kr, and with diffuse s and p functions for an anion. Differences of its forces gave the harmonic vibrations. Hirshfeld's charges and spins rest on spherical, spin-restricted Hartree–Fock atoms in their ground configurations, with fractional fillings.", "search": "A neutral's shapes, conformers and spins were searched with the learned potential OrbMol-v2, and then with DFT. Each ion was relaxed in its likely spins, first in def2-SVP, from the neutral's structure, from forms that the potential proposed and, with up to 8 atoms, from stretched and bent ones. It's the lowest form that any start reached, even if its bonds changed. Other isomers weren't searched for, and may lie lower.", "energies": "Differences of single points on those structures, with all electrons and scalar relativity (X2C), in x2c-TZVPPall with diffuse s, p and d functions (on H, x2c-TZVPall with a diffuse s). Each electronic state is the lowest found in ωB97X-D3(BJ), and the other methods start from it. Open shells are unrestricted, and so is a singlet where that was found to lower it. The main method is ωB97M-V, whose VV10 term is added after convergence, and B2GP-PLYP is a double hybrid. Each species has the spin that is lowest in ωB97M-V, unless all three other functionals put another lower. PBE0, and r²SCAN more so, tend to spread a hole or an extra electron too widely, which makes such ions too stable. An anion counts only if it holds its electron, in ωB97M-V and at its own structure, since the energy of one that doesn't depends on the basis.", "CCSD(T)": "On BHandHLYP's determinant of the same state, in x2c-QZVPPall with diffuse s to f functions (on H, x2c-TZVPPall with diffuse s and p). The empty orbitals are cut to the natural ones with fillings over about 10⁻⁴, and MP2 adds the rest. The valence is correlated, with the outer core of groups 1 to 12 and the filled d shell of groups 13 and 14. It isn't extrapolated to a complete basis.", "shared_terms": "Every method's value includes the same spin–orbit shift, from two-component X2C with Boettger's screening, in a split-valence basis, with 30% exact and 70% non-collinear Slater exchange, whose spin part is scaled where a transition metal's spin would otherwise change. In tests that scaling itself lowered a state by up to 0.14 eV (2% of an ionisation energy), and which states had it isn't recorded. The shift can also miss much of a degenerate level's lowering, which matters most in small radicals of heavy metals. Adiabatic values and thresholds are for 0 K, with the same unscaled zero-point energies. Vertical ones have none. An affinity is positive where the anion lies below the neutral.", "neutrals_whose_search_was_refined_in_PBE0-D3(BJ)_in_dft": ["PtMe3(NH2)", "CH3", "PtMe3", "NH2"]}, "checks_against_measurements": ["On 24 measured vertical ionisation energies of transition metals' compounds (d⁰ and d¹⁰ halides and oxides, metallocenes and two carbonyls), ωB97M-V is off by a mean of 0.22 eV (2.3%), which passes the limit of 5% that was set beforehand, as do its trends. It had no case like this one, so this counts as unchecked.", "On 23 measured adiabatic ionisation energies of transition metals' compounds (small oxides, carbonyls, Cp compounds and three monofluorides), ωB97M-V is off by a mean of 0.22 eV (2.9%), which passes the limit of 5% that was set beforehand, as do its trends. It had no case like this one, so this counts as unchecked.", "On 36 measured adiabatic electron affinities of transition metals' compounds (mostly oxides and carbonyls, with only two halides), ωB97M-V is off by a mean of 0.20 eV (9.8%), which passes the limit of 12% that was set beforehand, as do its trends. It had no case like this one, so this counts as unchecked.", "On 14 measured vertical detachment energies (two thirds of them of metal halides' closed-shell anions), ωB97M-V is off by a mean of 0.13 eV (2.7%), but that is too few to judge. It gave no value for 1 more. Its mean signed error is -2.0%, and its largest is 0.22 eV. Its differences between related molecules are 17% off, and 5 of the 5 that are clearly not zero have the right sign. The other methods' mean errors are PBE0-D3(BJ) 11.1% on 14, r²SCAN-D4 15.0% on 14, B2GP-PLYP-D3(BJ) 5.4% on 14, CCSD(T) 1.2% on 14.", "On 16 measured thresholds of dissociative ionisation (of halomethanes, three hydrides and three carbonyls), ωB97M-V is off by a mean of 0.25 eV (2.1%), which passes the limit of 3% that was set beforehand, as do its trends. It had no case like this one, so this counts as unchecked.", "Vertical affinities and the other thresholds have no check of their own."], "check_of_the_search": "120 of these molecules, of up to 25 atoms, were drawn at random and calculated again from other starts, with twice the search. Of 63 main-group ones, 59 kept their ionisation energies and adiabatic affinity within 0.05 eV (about 0.5% of an ionisation energy), and in 1 a value changed by over 0.2 eV or only one search found the ion. Of 57 with a transition metal, 54 kept their ionisation energies and adiabatic affinity within 0.05 eV (about 0.5% of an ionisation energy), and in none a value changed by over 0.2 eV or only one search found the ion.", "check_in_a_second_code": "Psi4 1.11 repeated ωB97M-V's single points for 56 small molecules drawn at random, from its own first guess and with no search for the electronic state. Of 99 adiabatic ionisation energies and affinities, 88 agree within 0.02 eV (about 0.2% of an ionisation energy, or 1% of an affinity), and 9 differ by over 0.1 eV. In 8 of those Psi4's total energies are the higher, as they would be if it stopped in a higher state. The median difference is 0.3 meV. ", "doubts": ["Some of these results are doubtful; see the notes after them."], "ionisation": {"vertical_ionisation_energy": {"eV": {"ωB97M-V": 8.35, "PBE0-D3(BJ)": 8.21, "r²SCAN-D4": 8.13, "B2GP-PLYP-D3(BJ)": 8.32, "CCSD(T)": 8.41}, "agreement": "They agree on its sign, and span 0.28 eV (3% of ωB97M-V's).", "of_which_eV": {"spin–orbit": -0.01}}, "adiabatic_ionisation_energy": {"eV": {"ωB97M-V": 7.64, "PBE0-D3(BJ)": 7.48, "r²SCAN-D4": 7.39, "B2GP-PLYP-D3(BJ)": 7.61, "CCSD(T)": 7.69}, "agreement": "They agree on its sign, and span 0.30 eV (4% of ωB97M-V's).", "of_which_eV": {"zero-point": -0.05, "spin–orbit": 0.01}}, "the_ion's_relaxation_from_the_neutral's_structure_in_ωB97M-V_eV": -0.69, "the_orbital_that_is_emptied_in_ωB97M-V": {"percent_on": {"N 2p": 81, "C 2p": 12}, "rms_radius_Å": 1.7, "without_that_electron_it_is_a": "doublet"}}, "attachment": {"vertical_electron_affinity": {"eV": {"ωB97M-V": 0.32, "PBE0-D3(BJ)": 0.35, "r²SCAN-D4": 0.39, "B2GP-PLYP-D3(BJ)": 0.32, "CCSD(T)": 0.36}, "agreement": "They agree on its sign, and span 0.07 eV (22% of ωB97M-V's).", "of_which_eV": {"spin–orbit": 0.01}}, "adiabatic_electron_affinity": {"eV": {"ωB97M-V": 1.56, "PBE0-D3(BJ)": 1.44, "r²SCAN-D4": 1.43, "B2GP-PLYP-D3(BJ)": 1.3, "CCSD(T)": 1.46}, "agreement": "They agree on its sign, and span 0.26 eV (17% of ωB97M-V's).", "of_which_eV": {"zero-point": 0.13, "spin–orbit": 0.04}}, "anion's_vertical_detachment_energy": {"eV": {"ωB97M-V": 3.34, "PBE0-D3(BJ)": 3.09, "r²SCAN-D4": 2.94, "B2GP-PLYP-D3(BJ)": 3.15, "CCSD(T)": 3.3}, "agreement": "They agree on its sign, and span 0.40 eV (12% of ωB97M-V's)."}, "the_ion's_relaxation_from_the_neutral's_structure_in_ωB97M-V_eV": -1.07, "the_extra_electron's_orbital_in_the_relaxed_anion_in_ωB97M-V": {"percent_on": {"C 2p": 53, "Pt 5d": 23, "N 2p": 11, "C 2s": 6}, "rms_radius_Å": 2.0, "note": "One of the two states is a broken-symmetry singlet, which can make this orbital too local.", "without_that_electron_it_is_a": "singlet"}}, "breaking": {"a_threshold_is": "The least energy that an electron has to bring, for two parts at rest in their lowest forms. An ion can appear later than that, since no barrier or rate of breaking is calculated, and attachment happens only at the molecule's resonances, which aren't calculated either. A negative threshold means that the step gives out energy. To break a bond into neutrals or an ion pair, an electron usually has to excite the molecule first, which can take several eV more than the energy given. Only the breaks that are listed were calculated, and another, such as one within a ligand or the loss of H2 or HX, may need less.", "breaks": [{"parts": [{"species": "PtMe2(NH2)", "name": "amidodimethylplatinum", "spins": {"PtMe2(NH2)": "doublet", "PtMe2(NH2)⁺": "singlet", "PtMe2(NH2)⁻": "singlet"}, "in_ωB97M-V_eV": {"adiabatic ionisation energy": 7.36, "adiabatic electron affinity": 2.07}}, {"species": "CH3", "name": "methyl radical", "spins": {"CH3": "doublet", "CH3⁺": "singlet", "CH3⁻": "singlet"}, "in_ωB97M-V_eV": {"adiabatic ionisation energy": 9.74, "adiabatic electron affinity": 0.05}}], "thresholds": [{"bond dissociation energy at 0 K": "PtMe3(NH2) → PtMe2(NH2) + CH3", "eV": {"ωB97M-V": 1.98, "PBE0-D3(BJ)": 1.93, "r²SCAN-D4": 1.83, "B2GP-PLYP-D3(BJ)": 2.05, "CCSD(T)": 2.08}, "agreement": "They agree on its sign, and span 0.25 eV (13% of ωB97M-V's).", "of_which_eV": {"zero-point": -0.24, "spin–orbit": -0.01}}, {"dissociative ionisation": "e⁻ + PtMe3(NH2) → PtMe2(NH2)⁺ + CH3 + 2 e⁻", "eV": {"ωB97M-V": 9.34, "PBE0-D3(BJ)": 9.21, "r²SCAN-D4": 9.06, "B2GP-PLYP-D3(BJ)": 9.26, "CCSD(T)": 9.37}, "agreement": "They agree on its sign, and span 0.31 eV (3% of ωB97M-V's).", "of_which_eV": {"zero-point": -0.18, "spin–orbit": -0.05}, "dissociation_energy_of_PtMe3(NH2)⁺_into_these_in_ωB97M-V_eV": 1.71}, {"dissociative ionisation": "e⁻ + PtMe3(NH2) → PtMe2(NH2) + CH3⁺ + 2 e⁻", "eV": {"ωB97M-V": 11.72, "PBE0-D3(BJ)": 11.92, "r²SCAN-D4": 11.98, "B2GP-PLYP-D3(BJ)": 11.82, "CCSD(T)": 11.89}, "agreement": "They agree on its sign, and span 0.26 eV (2% of ωB97M-V's).", "of_which_eV": {"zero-point": -0.2, "spin–orbit": -0.01}, "dissociation_energy_of_PtMe3(NH2)⁺_into_these_in_ωB97M-V_eV": 4.08}, {"dissociative attachment": "e⁻ + PtMe3(NH2) → PtMe2(NH2)⁻ + CH3", "eV": {"ωB97M-V": -0.08, "PBE0-D3(BJ)": 0.02, "r²SCAN-D4": 0.0, "B2GP-PLYP-D3(BJ)": -0.03, "CCSD(T)": -0.1}, "agreement": "They leave its sign open, as one is within 0.05 eV of zero, and span 0.12 eV (150% of ωB97M-V's).", "of_which_eV": {"zero-point": -0.28, "spin–orbit": 0.05}, "dissociation_energy_of_PtMe3(NH2)⁻_into_these_in_ωB97M-V_eV": 1.47}, {"dissociative attachment": "e⁻ + PtMe3(NH2) → PtMe2(NH2) + CH3⁻", "eV": {"ωB97M-V": 1.93, "PBE0-D3(BJ)": 2.0, "r²SCAN-D4": 1.96, "B2GP-PLYP-D3(BJ)": 2.1, "CCSD(T)": 2.03}, "agreement": "They agree on its sign, and span 0.17 eV (9% of ωB97M-V's).", "of_which_eV": {"zero-point": -0.27, "spin–orbit": -0.01}, "dissociation_energy_of_PtMe3(NH2)⁻_into_these_in_ωB97M-V_eV": 3.49}, {"ion pair": "e⁻ + PtMe3(NH2) → PtMe2(NH2)⁺ + CH3⁻ + e⁻", "eV": {"ωB97M-V": 9.29, "PBE0-D3(BJ)": 9.28, "r²SCAN-D4": 9.19, "B2GP-PLYP-D3(BJ)": 9.31, "CCSD(T)": 9.32}, "agreement": "They agree on its sign, and span 0.13 eV (1% of ωB97M-V's).", "of_which_eV": {"zero-point": -0.21, "spin–orbit": -0.05}}]}, {"parts": [{"species": "PtMe3", "name": "trimethylplatinum", "spins": {"PtMe3": "doublet", "PtMe3⁺": "singlet", "PtMe3⁻": "singlet"}, "in_ωB97M-V_eV": {"adiabatic ionisation energy": 6.58, "adiabatic electron affinity": 2.0}}, {"species": "NH2", "name": "amino radical", "spins": {"NH2": "doublet", "NH2⁺": "triplet", "NH2⁻": "singlet"}, "in_ωB97M-V_eV": {"adiabatic ionisation energy": 11.11, "adiabatic electron affinity": 0.67}}], "thresholds": [{"bond dissociation energy at 0 K": "PtMe3(NH2) → PtMe3 + NH2", "eV": {"ωB97M-V": 2.54, "PBE0-D3(BJ)": 2.49, "r²SCAN-D4": 2.46, "B2GP-PLYP-D3(BJ)": 2.64, "CCSD(T)": 2.66}, "agreement": "They agree on its sign, and span 0.20 eV (8% of ωB97M-V's).", "of_which_eV": {"zero-point": -0.27, "spin–orbit": 0.02}}, {"dissociative ionisation": "e⁻ + PtMe3(NH2) → PtMe3⁺ + NH2 + 2 e⁻", "eV": {"ωB97M-V": 9.12, "PBE0-D3(BJ)": 9.0, "r²SCAN-D4": 8.97, "B2GP-PLYP-D3(BJ)": 9.05, "CCSD(T)": 9.15}, "agreement": "They agree on its sign, and span 0.18 eV (2% of ωB97M-V's).", "of_which_eV": {"zero-point": -0.19, "spin–orbit": 0.03}, "dissociation_energy_of_PtMe3(NH2)⁺_into_these_in_ωB97M-V_eV": 1.48}, {"dissociative ionisation": "e⁻ + PtMe3(NH2) → PtMe3 + NH2⁺ + 2 e⁻", "eV": {"ωB97M-V": 13.64, "PBE0-D3(BJ)": 13.58, "r²SCAN-D4": 13.54, "B2GP-PLYP-D3(BJ)": 13.72, "CCSD(T)": 13.79}, "agreement": "They agree on its sign, and span 0.25 eV (2% of ωB97M-V's).", "of_which_eV": {"zero-point": -0.33, "spin–orbit": 0.02}, "dissociation_energy_of_PtMe3(NH2)⁺_into_these_in_ωB97M-V_eV": 6.01}, {"dissociative attachment": "e⁻ + PtMe3(NH2) → PtMe3⁻ + NH2", "eV": {"ωB97M-V": 0.54, "PBE0-D3(BJ)": 0.64, "r²SCAN-D4": 0.71, "B2GP-PLYP-D3(BJ)": 0.67, "CCSD(T)": 0.56}, "agreement": "They agree on its sign, and span 0.17 eV (31% of ωB97M-V's).", "of_which_eV": {"zero-point": -0.34, "spin–orbit": 0.05}, "dissociation_energy_of_PtMe3(NH2)⁻_into_these_in_ωB97M-V_eV": 2.09}, {"dissociative attachment": "e⁻ + PtMe3(NH2) → PtMe3 + NH2⁻", "eV": {"ωB97M-V": 1.87, "PBE0-D3(BJ)": 1.95, "r²SCAN-D4": 1.93, "B2GP-PLYP-D3(BJ)": 1.99, "CCSD(T)": 1.94}, "agreement": "They agree on its sign, and span 0.12 eV (6% of ωB97M-V's).", "of_which_eV": {"zero-point": -0.28, "spin–orbit": 0.02}, "dissociation_energy_of_PtMe3(NH2)⁻_into_these_in_ωB97M-V_eV": 3.42}, {"ion pair": "e⁻ + PtMe3(NH2) → PtMe3⁺ + NH2⁻ + e⁻", "eV": {"ωB97M-V": 8.45, "PBE0-D3(BJ)": 8.46, "r²SCAN-D4": 8.43, "B2GP-PLYP-D3(BJ)": 8.4, "CCSD(T)": 8.43}, "agreement": "They agree on its sign, and span 0.06 eV (1% of ωB97M-V's).", "of_which_eV": {"zero-point": -0.2, "spin–orbit": 0.03}}]}], "notes": ["In ωB97M-V the lowest dissociative ionisation here is e⁻ + PtMe3(NH2) → PtMe3⁺ + NH2 + 2 e⁻, at 9.12 eV. It's the lowest in the other methods too.", "In ωB97M-V the lowest dissociative attachment here is e⁻ + PtMe3(NH2) → PtMe2(NH2)⁻ + CH3, at -0.08 eV. It's the lowest in the other methods too."]}, "structures": [{"species": "PtMe3(NH2)", "spin": "singlet", "in_ωB97X-D3(BJ)": {"parts": [{"part": "Pt", "count": 1, "Hirshfeld_charge_e": 0.5}, {"part": "Me", "count": 2, "distances_Å": {"Pt–C": 2.039}, "Hirshfeld_charge_e": -0.12}, {"part": "Me", "count": 1, "distances_Å": {"Pt–C": 2.002}, "Hirshfeld_charge_e": 0.0}, {"part": "NH2", "count": 1, "distances_Å": {"Pt–N": 1.97}, "Hirshfeld_charge_e": -0.25}], "angles_degrees": {"C–Pt–C": [79, 91, 95], "C–Pt–N": [90, 140, 141]}, "zero_point_energy_eV": 3.721, "atoms_Å": "Pt 0.000 0.000 0.000; C -1.307 1.217 -0.984; H -2.244 1.249 -0.399; H -1.512 0.732 -1.953; H -0.985 2.254 -1.163; C 0.287 1.769 0.986; H -0.640 2.109 1.479; H 0.650 2.589 0.348; H 1.047 1.560 1.758; C 1.539 0.387 -1.220; H 2.437 0.501 -0.596; H 1.653 -0.462 -1.908; H 1.340 1.311 -1.779; N 0.524 -1.898 0.062; H 0.073 -2.595 0.639; H 1.284 -2.322 -0.451"}}, {"species": "PtMe3(NH2)⁺", "spin": "doublet", "⟨S²⟩_in_ωB97M-V": 0.76, "starts_relaxed": {"by the learned potential": 31, "by DFT": 2}, "in_ωB97X-D3(BJ)": {"parts": [{"part": "Pt", "count": 1, "Hirshfeld_charge_e": 0.62, "Hirshfeld_spin": 0.16}, {"part": "Me", "count": 2, "distances_Å": {"Pt–C": 2.01}, "Hirshfeld_charge_e": 0.1, "Hirshfeld_spin": 0.0}, {"part": "Me", "count": 1, "distances_Å": {"Pt–C": 2.012}, "Hirshfeld_charge_e": -0.04, "Hirshfeld_spin": 0.0}, {"part": "NH2", "count": 1, "distances_Å": {"Pt–N": 2.092}, "Hirshfeld_charge_e": 0.22, "Hirshfeld_spin": 0.84}], "angles_degrees": {"C–Pt–C": [90, 99], "C–Pt–N": [94, 173]}, "zero_point_energy_eV": 3.676, "atoms_Å": "Pt 0.000 0.000 0.000; C -0.081 1.391 -1.449; H 0.234 2.370 -1.070; H 0.633 1.017 -2.203; H -1.103 1.423 -1.847; C -1.365 0.789 1.246; H -2.328 0.841 0.722; H -1.047 1.775 1.602; H -1.399 0.065 2.079; C 1.463 1.024 0.926; H 2.382 0.919 0.322; H 1.628 0.556 1.913; H 1.266 2.095 1.077; N -1.363 -1.286 -0.931; H -1.348 -1.558 -1.917; H -2.088 -1.830 -0.458"}}, {"species": "PtMe3(NH2)⁻", "spin": "doublet", "⟨S²⟩_in_ωB97M-V": 0.76, "spins_relaxed": ["doublet", "quartet"], "starts_relaxed": {"by the learned potential": 28, "by DFT": 4}, "in_ωB97X-D3(BJ)": {"parts": [{"part": "Pt", "count": 1, "Hirshfeld_charge_e": 0.3, "Hirshfeld_spin": 0.62}, {"part": "Me", "count": 1, "distances_Å": {"Pt–C": 2.061}, "Hirshfeld_charge_e": -0.3, "Hirshfeld_spin": 0.06}, {"part": "Me", "count": 2, "distances_Å": {"Pt–C": 2.122}, "Hirshfeld_charge_e": -0.39, "Hirshfeld_spin": 0.0}, {"part": "NH2", "count": 1, "distances_Å": {"Pt–N": 1.959}, "Hirshfeld_charge_e": -0.21, "Hirshfeld_spin": 0.32}], "angles_degrees": {"C–Pt–C": [89, 90, 179], "C–Pt–N": [91, 166]}, "zero_point_energy_eV": 3.589, "atoms_Å": "Pt 0.000 0.000 0.000; C -1.218 1.425 -0.856; H -0.834 1.572 -1.889; H -2.275 1.113 -0.946; H -1.175 2.409 -0.354; C -1.304 -1.515 -0.712; H -1.458 -1.452 -1.809; H -2.310 -1.430 -0.251; H -0.936 -2.541 -0.499; C 1.287 1.539 0.689; H 1.638 2.192 -0.137; H 2.195 1.152 1.198; H 0.770 2.204 1.412; N 0.868 -1.285 1.197; H 1.472 -0.985 1.953; H 0.454 -2.187 1.400"}}], "notes_on_the_results": {"doubts": ["In ωB97M-V, PtMe3(NH2) at the anion's structure is a mixture of spins (⟨S²⟩ is 0.62, against 0.00 for a pure singlet), and no energy is corrected for that.", "In B2GP-PLYP-D3(BJ), PtMe3(NH2) at the anion's structure slid away from the electronic state that it started in.", "The run of PtMe3(NH2) at the anion's structure with spin–orbit coupling didn't converge in its own spin, so its values lack that shift."]}, "run_times": ["ωB97X-D3(BJ) relaxations of a neutral species, with its vibrations, and its single points in four functionals and with spin–orbit coupling, and its ions at that structure, its Hartree–Fock orbitals and its dipole in small fields, in PySCF, 3 runs (12 to 16 atoms): 635 to 1,251 s each on 8 vCPUs (AMD EPYC, Intel Xeon).", "CCSD(T) in a quadruple-zeta basis, in PySCF, 18 runs (12 to 16 atoms): 167 to 5,734 s each on 16 vCPUs (AMD EPYC, Intel Xeon).", "search over the ions' shapes, conformers and spins, with the learned potential OrbMol-v2, 5 runs (3 to 16 atoms): 16 to 90 s each on 4 vCPUs (AMD EPYC).", "ωB97X-D3(BJ) relaxations of a cation, with its vibrations, and its single points in four functionals and with spin–orbit coupling, in PySCF, 3 runs (12 to 16 atoms): 232 to 640 s each on 8 vCPUs (AMD EPYC).", "ωB97X-D3(BJ) relaxations of an anion, with its vibrations, and its single points in four functionals and with spin–orbit coupling, in PySCF, 3 runs (12 to 16 atoms): 306 to 1,482 s each on 8 vCPUs (AMD EPYC).", "search over shapes, conformers and spins, with the learned potential OrbMol-v2 (12 atoms): 41 s on 4 vCPUs (AMD EPYC).", "ωB97X-D3(BJ) relaxations of a neutral species, with its vibrations, and its single points in four functionals and with spin–orbit coupling, and its ions at that structure, its Hartree–Fock orbitals and its dipole in small fields, in PySCF, 2 runs (3 to 4 atoms): 35 to 36 s each on 4 vCPUs (AMD EPYC).", "CCSD(T) in a quadruple-zeta basis, in PySCF, 6 runs (3 to 4 atoms): 9 to 14 s each on 4 vCPUs (AMD EPYC).", "ωB97X-D3(BJ) relaxations of a cation, with its vibrations, and its single points in four functionals and with spin–orbit coupling, in PySCF, 2 runs (3 to 4 atoms): 17 to 22 s each on 4 vCPUs (AMD EPYC).", "ωB97X-D3(BJ) relaxations of an anion, with its vibrations, and its single points in four functionals and with spin–orbit coupling, in PySCF, 2 runs (3 to 4 atoms): 26 to 29 s each on 4 vCPUs (AMD EPYC).", "a repeat of two charges' ωB97M-V single points, for the orbital between them, in PySCF (16 atoms): 257 s on 8 vCPUs (AMD EPYC)."]}